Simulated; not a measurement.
{"formula": "Lu2Ni3Si5", "space_group": "Ibam", "property": "Bader charges", "method": {"name": "r²SCAN, with Bader's analysis of the density", "program": "our DFT code", "known_error": "In our tests on over 100 crystals, our DFT code's and VASP's mean charges of an element differed by 0.01 e in the median, and by about 0.3 e at most, in perchlorates, where our DFT code's match a calculation with all the electrons."}, "notes": ["Sites are numbered by element in the order of the structure's list, and are given only where an element's atoms differ by 0.05 e or more.", "A Bader charge is not an oxidation state: in a salt it's usually smaller, and in an alloy it also counts how the atoms share the space.", "Our own script averages the atoms' charges, and gives any maximum of the density on a bond between two like atoms of a non-metal or metalloid to those atoms.", "Electrons between the atoms, as in an electride, count as an atom's unless the density has a maximum there."], "values": {"mean_charges_e": {"Lu": 1.66, "Ni": -0.91, "Si": -0.12}, "charges_of_unlike_sites_e": {"Ni1": -0.51, "Ni2": -1.11, "Si1": 0.12, "Si2": -0.05, "Si3": -0.31}, "mean_basin_volumes_Å3": {"Lu": 13.7, "Ni": 14.2, "Si": 14.7}}, "structure": {"cell": {"a": 9.505, "b": 10.862, "c": 5.561}, "sites": [["Lu", "8j", 0.2351, 0.3683, 0], ["Ni", "4a", 0, 0, 0.25], ["Ni", "8j", 0.1146, 0.6344, 0], ["Si", "4b", 0.5, 0, 0.25], ["Si", "8g", 0, 0.234, 0.25], ["Si", "8j", 0.1533, 0.1068, 0]], "relaxed_in": "r²SCAN", "starting_structure": "a calculated one from the Materials Project"}, "ground_state": {"method": "r²SCAN", "program": "our DFT code", "energy_above_hull_meV_per_atom": 0, "magnetic_order": "none"}, "run_times": {"this_property": ["Our DFT code, r²SCAN single point with Bader charges (20 atoms, 360 k-points): 40 s on 16 vCPUs (AMD EPYC)."]}}